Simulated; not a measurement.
{"formula": "MnNi5Al4", "space_group": "P4/mmm", "property": "magnetic ground state among collinear orders", "method": {"name": "r²SCAN", "program": "dft", "known_error": "On metals of V to Ni other than oxides and halides in our tests, it told rightly whether a magnet has a net moment or is an antiferromagnet in 82 of 96, made strong magnets' net moments 14% too large on average, and gave moments to 13 of 22 that have no magnetic order. Its competing phases and elements may have used any of our builds. Put on one zero, their energies agreed within 0.13 meV per atom in nine of ten, but about one magnetic run in fifty ended in another state."}, "notes": ["The moments are spins alone, and a site's is that within a sphere whose radius is about 0.4 of its atom's shortest bond.", "A label such as Ni1 counts that element's sites, in the structure's order.", "Moments that are too large can reverse the polarisation's sign, as they do in iron.", "In our tests r²SCAN made most magnetic metals' net moments too large, a few by over half. A weak moment can be several times too large, and even a large one may not be real."], "caution": "Some of these results are doubtful; see the notes after them.", "values": {"magnetic_order": "ferromagnetic", "kind_of_order_is_decided_in_this_method": false, "net_moment_μB_per_formula_unit": 4.78, "magnetisation_T": 0.47, "site_moments_μB": {"Mn": 3.76, "Ni1": -0.03, "Ni2": 0.55}, "spin_polarisation_at_fermi_level_percent": -19, "list_of_orders": [{"order": "parallel spins", "energy_meV_per_magnetic_atom": 0}, {"order": "spins opposed in none of the Mn–Mn pairs at 2.87 Å and half at 14.40 Å", "energy_meV_per_magnetic_atom": 1.0}, {"order": "spins opposed in none of the Mn–Mn pairs at 2.87 Å and all at 14.40 Å", "energy_meV_per_magnetic_atom": 4.9}, {"order": "spins opposed in 1/4 of the Mn–Mn pairs at 2.87 Å and all at 14.40 Å", "energy_meV_per_magnetic_atom": 26}, {"order": "spins opposed in all of the Mn–Mn pairs at 2.87 Å and all at 14.40 Å", "energy_meV_per_magnetic_atom": 34}]}, "structure": {"cell": {"a": 2.87, "c": 14.404}, "sites": [["Mn", "1a", 0, 0, 0], ["Ni", "1d", 0.5, 0.5, 0.5], ["Ni", "2h", 0.5, 0.5, 0.1042], ["Ni", "2h", 0.5, 0.5, 0.3021], ["Al", "2g", 0, 0, 0.2025], ["Al", "2g", 0, 0, 0.401]], "relaxed_in": "r²SCAN", "starting_structure": "a calculated one from the Alexandria database"}, "ground_state": {"method": "r²SCAN", "program": "dft", "energy_above_hull_meV_per_atom": 19}, "notes_on_the_results": {"notes": ["By their coarse meshes of k-points, the list's energies can be several meV off.", "The polarisation is averaged over about 0.1 eV, and is negative since it favours the minority spin.", "The magnetic order is undecided, since the lowest states are too close to rank with confidence. One of them has opposed spins and no net moment, and the values are for another.", "This is the lowest state found from ten collinear starts. The list's distances and energies, per magnetic atom, are from rougher runs with fewer k-points, on the structure relaxed from parallel spins. With the full k-points, and relaxed only where that promised a gain, the best other state of short period (spins opposed in none of the pairs at 2.87 Å and all at 14.40 Å) lies 0.4 meV per magnetic atom higher. An order that turns over less often, as with two layers up and two down, or unevenly, as with one spin in four, lies closer to parallel spins, at +0.3 meV per magnetic atom with the full k-points, but isn't counted as the best other state. The list leaves out further states, from +34 up. The atoms that count as magnetic here are all of the Mn and 2/5 of the Ni."]}}